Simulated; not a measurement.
{"formula": "CaAcPuO6", "space_group": "P-31c", "property": "effective masses", "method": {"name": "r²SCAN without spin–orbit coupling or phonons, as the bare bands' conductivity masses, averaged over each edge's carriers at 300 K", "program": "The DFT code and BoltzTraP2 26.3.1", "known_error": "We have no test on magnets or on bands as narrow as its electrons', whose masses depend strongly on the functional, and whose real carriers often hop as small polarons."}, "notes": ["A carrier's mass is the harmonic mean over directions.", "The distance to the next band is the least at one k-point, among the states within 0.1 eV of the edge.", "The moments are held in their order, which a real crystal may have lost at 300 K. Another order, even of nearly the same energy, can halve or double a heavy mass.", "Values are capped at 50 mₑ. A heavier mass is only rough, and the interpolation's noise can make it far too light.", "In reality an actinide's 5f bands are much changed by spin–orbit coupling and by correlation, which are left out, so the figures for any edge that is made of them are only a rough guide.", "Coordinates of k are in the reciprocal axes of the conventional cell.", "The remaining notes are on the crystal's structure and ground state.", "A partly filled 5f shell has several states in r²SCAN, and a calculation can end in one that is up to 0.1 eV per atom above the lowest, with another gap and another ranking of the magnetic orders.", "r²SCAN puts the filled 5f levels of plutonium too high and the empty ones too low, so the real gap may be much wider than r²SCAN's, as it was by 1.5 to 2 eV in our tests of three dioxides.", "With spin–orbit coupling a gap in r²SCAN is usually too narrow, so it needn't be nearer the real one than the gap without.", "r²SCAN can choose the wrong magnetic order, or give one to a crystal that really has none."], "caution": "Some of these results are doubtful; see the notes after them.", "structure": {"cell": {"a": 5.776, "c": 10.197}, "sites": [["Ca", "2c", "1/3", "2/3", 0.25], ["Ac", "2b", 0, 0, 0], ["Pu", "2d", "2/3", "1/3", 0.25], ["O", "12i", 0.0419, 0.3813, 0.6413]], "relaxed_in": "r²SCAN", "starting_structure": "a calculated one from the Alexandria database"}, "values": {"electron_mass_mₑ": "over 50", "electron_masses_by_direction_mₑ": {"in the ab plane": "over 50", "along c": "over 50"}, "electron_density_of_states_mass_mₑ": 34, "effective_density_of_conduction_states_at_300_K_per_cm3": 5e+21, "conduction_bottom_at": "M", "distance_to_the_next_conduction_band_of_its_spin_eV": 0.02, "hole_mass_mₑ": 2.8, "hole_masses_by_direction_mₑ": {"in the ab plane": 6.5, "along c": 1.3}, "hole_density_of_states_mass_mₑ": 3.2, "effective_density_of_valence_states_at_300_K_per_cm3": 1.4e+20, "valence_top_at": "Γ", "distance_to_the_next_valence_band_of_its_spin_eV": 0.19}, "ground_state": {"method": "r²SCAN", "program": "dft", "energy_above_hull_meV_per_atom": 2, "magnetic_order": "antiferromagnetic", "kind_of_order_is_decided_in_this_method": false}, "notes_on_the_results": {"notes": ["The conduction band comes within 0.02 eV of its bottom at Γ too.", "Electrons, whose edge lies at M: 55 mₑ in the ab plane and 160 along c, with a harmonic mean of 71. Their band comes within 0.02 eV of that edge at Γ, where the gap counts as direct. Their density-of-states mass, with all bands and valleys, is 34.1 mₑ. At the edge's own wavevector, the next band of its spin lies 0.06 eV higher. Among the states within 0.1 eV of the edge, that vertical distance falls to about 0.02 eV.", "HSE06 puts the conduction bottom near k = (0.31, 0, 0), so the electrons' masses may differ from these.", "The remaining notes are on the crystal's structure and ground state.", "The ground state's moments on plutonium are the spins alone, without the orbital moments that spin–orbit coupling brings. The real moments on plutonium, and their order, may be quite different, or they may vanish.", "The magnetic order is undecided, since the lowest states are too close to rank with confidence.", "The gap depends on the order: in r²SCAN and on the same k-points, another state, with a net moment of 1.0 μB per formula unit, has a gap that is 0.06 eV narrower."]}, "run_times": {"this_property": ["r²SCAN single point with band energies, 5 runs (18 atoms, 196 k-points, spin-polarised): from 44 s (bands at 28 k-points) to 4.6 min (bands at 320 k-points) on 16 vCPUs, summing to 14 min.", "BoltzTraP2, band interpolation and Boltzmann transport (18 atoms, 28 bands, 252 irreducible k-points): 13 s on 4 vCPUs (AMD EPYC).", "Together these used 3.7 vCPU-hours."]}}